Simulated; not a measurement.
{"subject": "SiGe with Al on 3.7% of the Ge sites (8.7×10²⁰ cm⁻³)", "series": ["Dopants on 3.7% of the Ge sites of SiGe (8.7×10²⁰ cm⁻³)", "Al on Ge in SiGe"], "host": {"name": "SiGe", "space_group": "F-43m", "conventional_vectors_ang": {"a": [5.547, 0.0, 0.0], "b": [0.0, 5.547, 0.0], "c": [0.0, 0.0, 5.547]}, "about": "Its lattice was relaxed beforehand in our DFT code, with r²SCAN. It's an ordered model of an alloy whose real crystals are usually disordered.", "conduction_edge_at": "0.83 of the way from Γ to X", "valence_edge_at": "Γ"}, "cell": {"about": "One neutral dopant in a periodic cell with the undoped lattice, so the dopants form an ordered array, all of them substitutional, with no pairs, clusters or compensating defects. It doesn't show whether so much can be dissolved, or how much of it would be active in a real sample. In particular, one neutral dopant can't form a negative DX centre by taking another's electron.", "formula": "Ge26Si27Al", "nearest_dopants_apart_ang": 11.8, "vectors_ang": [[0.0, 8.32, 8.32], [8.32, 0.0, 8.32], [8.32, 8.32, 0.0]]}, "structure": {"method": "r²SCAN in VASP 6.6.1 (our patched build), on a k-mesh of 3×3×3, through Γ, with our own optimiser. PBEsol first relaxed 6 starts with no symmetry in a cell of 64 atoms: the dopant on its site, with its neighbours moved out or in, with a bond broken in either of two ways, and shaken. r²SCAN then relaxed the lowest few there, each with the symmetry that it nearly had, and the best once more with no symmetry and a bond stretched. The lowest, and up to three others that might be lower at this concentration, were then relaxed in this cell. A form with less symmetry is taken only if it's lower by about 0.03 eV. In r²SCAN, a dopant whose valence differs from the replaced atom's began with a moment, and unless one is given lost it, or was lower without it. A hybrid's own relaxation, which wasn't run, might trap a carrier that this leaves free.", "site": "Ge site, beside 4 Si", "point_group": "-43m", "keeps_the_site's_symmetry": true, "dopant's_move_ang": 0.0, "bonds_ang": ["Si 2.413", "Si 2.413", "Si 2.413", "Si 2.413"], "the_replaced_atom's_bonds_ang": ["Si 2.402", "Si 2.402", "Si 2.402", "Si 2.402"], "atoms_near_the_dopant_ang": ["Al 0.000 0.000 0.000", "Si 1.393 -1.393 -1.393", "Si -1.393 1.393 -1.393", "Si -1.393 -1.393 1.393", "Si 1.393 1.393 1.393", "Ge 2.773 2.773 0.014", "Ge -2.773 -2.773 0.014", "Ge 2.773 0.014 2.773", "Ge -0.014 -2.773 2.773", "Ge -2.773 0.014 -2.773", "Ge -0.014 2.773 -2.773", "Ge 0.014 2.773 2.773", "Ge -2.773 -0.014 2.773", "Ge -2.773 2.773 -0.014", "Ge 0.014 -2.773 -2.773", "Ge 2.773 -0.014 -2.773", "Ge 2.773 -2.773 -0.014"]}, "lattice_strain": {"method": "r²SCAN in VASP 6.6.1 (our patched build): the doped cell's stress, less the undoped cell's and corrected for the plane waves' cutoff and the forces left on its atoms, over the host's stiffness. This is the strain that would free the cell, to first order, averaged over the dopant's orientations. It includes the free carriers' own effect. The bands below are at the undoped lattice, and the gap's further change is the undoped host's under this strain, in r²SCAN.", "known_error": "Against measured lattices, for 17 dopants in Si, Ge, diamond, GaAs, GaSb and two oxides, the median error in the strain over the dopants' density was 0.25 Å³, or 9%, with every sign right, which passed our check. In those oxides, Nb's in SrTiO₃ was 1% too large, and Sn's in In₂O₃ 37% too small. It has no layered host.", "mean_linear_strain_percent": 0.104, "linear_strain_over_the_dopants'_density_ang3": 1.2, "gap's_further_change_eV": 0.005}, "bands": {"method": "Each method is a self-consistent run in VASP 6.6.1 (our patched build) on the structure above, with a Gaussian smearing of 0.08 eV and no spin–orbit coupling. Our own script unfolds its orbitals by projecting them on the host's Bloch states. A doped cell's band edge is where most of the weight of the host's edge state has gone, so the dopant's own states may lie in the gap beyond it. Where the dopant splits degenerate states, an edge or valley is the mean of those that fold onto one k-point of the cell. Changes are from the same cell with no dopant, and an edge's own shift is against the mean potential at the cores of the host's atoms beyond the dopant's neighbours. A share on an atom is that of the weight within all the atoms' spheres. Carriers count as free where over half of their orbital (or 35%, if that gives a whole number of them) lies on the host's few states nearest the edge, or nearly all on its nearest dozen, and the edge itself holds some. Two filled orbitals that share one such state evenly count as one. The plane waves reach 330 eV, with the PAW files Al_GW, Ge_GW and Si_GW. The undoped host's Fermi surface for that many carriers comes from fine k-meshes of its primitive cell, in the same method, at 0 K, and gives the rigid bands' values. The unfolded band's shift and slope at 4 pairs of k-points then give the values with the dopant, and those with the same carriers in a uniform background in its place. Those points lie away from the array's Bragg planes, on HSE06's surface for the nearest of 0.5, 1, 2 or 3 carriers in the cell. An ordered array also slows an orbital just by mixing in the host's states that it folds nearby, as a random alloy wouldn't. So the slope is divided by that which the same mixture of up to 14 of the nearest would have in the rigid bands. The Fermi level and the edges keep the array's repulsion between those states, except among nearly level ones, whose mean is taken. The optical mass is ne²/ε₀ωp², with ωp unscreened, so a measured plasma edge lies lower by about √ε∞. It has no enhancement by phonons. None of these functionals has the carriers' dynamical screening, which narrows a real doped crystal's gap, and only the hybrid has part of their exchange. The array folds host states near the valence edge onto each other, and the dopant's self-consistent potential mixes them. The scattering potential is the root-mean-square matrix element between those that first become nearly level, about 0.43 eV from the edge and 0.65 Å⁻¹ apart, times the cell's volume. Where a second band is nearly level at the same wavevector, the mean includes the element with it too, which may be zero by symmetry. In the Born approximation the rate of scattering between them goes as its square. It isn't a mobility, and says nothing of scattering between other states. It's left out where the dopant mixes them strongly with further levels.", "known_error": "The masses missed our check against measured plasma energies: for 10 pairs of host and dopant, HSE06's median error was 32%, and the meta-GGAs' 19 to 34%. In HSE06, Mo in In₂O₃ got no mass, and counts as a miss. P in Ge was within 1%, Sn in In₂O₃ about 10% too light, C in GaAs 45% too heavy, and Nb in SrTiO₃ 65% too light. Two labs' masses for Al in ZnO themselves differ by a factor of 1.8. The rise of the absorption edge, or of the Fermi level over the valence edge, missed our check: for 10 donors in oxides and GaN, HSE06's was always above the measured one, by a median of 0.24 eV, or 82%, and the meta-GGAs' by 0.23 to 0.29 eV. It had the right order in 39 of the 41 pairs of one lab's samples that differ by over 0.05 eV. The gap's narrowing by carriers missed our check: for Si in β-Ga₂O₃ and Zn in GaAs, HSE06 gave only about 12% of that inferred from measurements, and the meta-GGAs about 5%. In our tests on F in ZnO and Al in Si, a cutoff of 620 eV with finer grids moved the meta-GGAs' change of gap, Fermi level and mass by at most 1%. For Al in 54 atoms of Si, a finer k-mesh moved HSE06's by 3%, 1% and under 1%. The array's shape matters. For 147 dopants in two shapes of cell, scaled to one concentration, r²SCAN's change of gap differed by a median of 0.012 eV (28% of it), and for one in ten by over 0.04 eV, or more than its own size. Between two shapes of cell, for 120 donors and acceptors in r²SCAN, the dopant's effect on the Fermi level differed by a median of 0.006 eV (2% of its depth), and for one in ten by over 0.04 eV (9%). Its effect on the mass differed by under 4% of the mass for nine in ten.", "HSE06, a screened hybrid": {"k_mesh": "2×2×2, through Γ", "spin": "It was run without spin.", "outcome": "Each dopant gives 1 free hole to the host's valence band, or 8.7×10²⁰ cm⁻³.", "undoped_gap_eV": 1.1, "gap_change_eV": -0.094, "conduction_edge": {"shift_eV": 0.06, "weight_kept_percent": 99, "on_the_dopant_percent": 1.1}, "valence_edge": {"shift_eV": 0.154, "weight_kept_percent": 95, "on_the_dopant_percent": 2.9}, "next_valleys": [{"band": "conduction", "at": "L", "from_the_edge_when_undoped_eV": 0.43, "change_eV": 0.015}], "free_holes": {"with_the_dopant": {"fermi_level_below_the_valence_edge_eV": 0.324, "fermi_level_below_the_conduction_edge_eV": 1.331, "optical_mass_in_electron_masses": 0.326, "unscreened_plasma_energy_eV": 1.91}, "undoped_in_a_uniform_background": {"gap_change_eV": -0.012, "fermi_level_below_the_valence_edge_eV": 0.334, "optical_mass_in_electron_masses": 0.321, "unscreened_plasma_energy_eV": 1.93}, "undoped_with_rigid_bands": {"fermi_level_below_the_valence_edge_eV": 0.323, "optical_mass_in_electron_masses": 0.324, "unscreened_plasma_energy_eV": 1.92, "states_at_the_fermi_level_per_eV_cm3": 4.3e+21}}, "band_at_the_fermi_surface": {"slope_over_the_undoped_band's": 0.99, "at_each_pair_of_k_points": [1.0, 0.99, 0.99, 0.99], "with_only_the_seven_nearest_put_down_to_the_array": 0.99, "with_the_array's_own_slowing": 0.95, "weight_kept_percent": 93, "on_the_dopant_percent": 3.3, "mostly_in_its_shell": "p", "on_the_replaced_atom_when_undoped_percent": 2.2}, "scattering_potential_for_holes_eV_ang3": 42.0}, "r²SCAN, a meta-GGA": {"k_mesh": "6×6×6, through Γ", "spin": "It was run without spin.", "outcome": "Each dopant gives 1 free hole to the host's valence band, or 8.7×10²⁰ cm⁻³.", "undoped_gap_eV": 0.774, "gap_change_eV": -0.06, "conduction_edge": {"shift_eV": 0.061, "weight_kept_percent": 99, "on_the_dopant_percent": 1.1}, "valence_edge": {"shift_eV": 0.121, "weight_kept_percent": 94, "on_the_dopant_percent": 2.9}, "next_valleys": [{"band": "conduction", "at": "L", "from_the_edge_when_undoped_eV": 0.421, "change_eV": 0.014}], "free_holes": {"with_the_dopant": {"fermi_level_below_the_valence_edge_eV": 0.317, "fermi_level_below_the_conduction_edge_eV": 1.03, "optical_mass_in_electron_masses": 0.327, "unscreened_plasma_energy_eV": 1.91}, "undoped_in_a_uniform_background": {"gap_change_eV": 0.019, "fermi_level_below_the_valence_edge_eV": 0.328, "optical_mass_in_electron_masses": 0.321, "unscreened_plasma_energy_eV": 1.93}, "undoped_with_rigid_bands": {"fermi_level_below_the_valence_edge_eV": 0.328, "optical_mass_in_electron_masses": 0.32, "unscreened_plasma_energy_eV": 1.93, "states_at_the_fermi_level_per_eV_cm3": 4.3e+21}, "rigid_bands'_change_with_spin_orbit_coupling": {"fermi_level's_depth_eV": 0.055, "optical_mass_percent": 8}}, "band_at_the_fermi_surface": {"slope_over_the_undoped_band's": 0.98, "at_each_pair_of_k_points": [0.98, 0.98, 0.98, 0.98], "with_only_the_seven_nearest_put_down_to_the_array": 0.97, "with_the_array's_own_slowing": 0.94, "weight_kept_percent": 92, "on_the_dopant_percent": 3.4, "mostly_in_its_shell": "p", "on_the_replaced_atom_when_undoped_percent": 2.2}, "scattering_potential_for_holes_eV_ang3": 42.0}, "TASK, a meta-GGA made for band gaps": {"k_mesh": "6×6×6, through Γ", "spin": "It was run without spin.", "outcome": "Each dopant gives 1 free hole to the host's valence band, or 8.7×10²⁰ cm⁻³.", "undoped_gap_eV": 1.105, "gap_change_eV": -0.073, "conduction_edge": {"shift_eV": 0.063, "weight_kept_percent": 99, "on_the_dopant_percent": 1.0}, "valence_edge": {"shift_eV": 0.135, "weight_kept_percent": 95, "on_the_dopant_percent": 2.8}, "next_valleys": [{"band": "conduction", "at": "L", "from_the_edge_when_undoped_eV": 0.541, "change_eV": 0.015}], "free_holes": {"with_the_dopant": {"fermi_level_below_the_valence_edge_eV": 0.353, "fermi_level_below_the_conduction_edge_eV": 1.385, "optical_mass_in_electron_masses": 0.303, "unscreened_plasma_energy_eV": 1.99}, "undoped_in_a_uniform_background": {"gap_change_eV": 0.021, "fermi_level_below_the_valence_edge_eV": 0.364, "optical_mass_in_electron_masses": 0.297, "unscreened_plasma_energy_eV": 2.01}, "undoped_with_rigid_bands": {"fermi_level_below_the_valence_edge_eV": 0.364, "optical_mass_in_electron_masses": 0.297, "unscreened_plasma_energy_eV": 2.01, "states_at_the_fermi_level_per_eV_cm3": 3.9e+21}}, "band_at_the_fermi_surface": {"slope_over_the_undoped_band's": 0.98, "at_each_pair_of_k_points": [0.98, 0.98, 0.98, 0.98], "with_only_the_seven_nearest_put_down_to_the_array": 0.97, "with_the_array's_own_slowing": 0.94, "weight_kept_percent": 92, "on_the_dopant_percent": 3.3, "mostly_in_its_shell": "p", "on_the_replaced_atom_when_undoped_percent": 2.2}, "scattering_potential_for_holes_eV_ang3": 42.0}, "LAK, a meta-GGA made for gaps and bonding": {"k_mesh": "6×6×6, through Γ", "spin": "It was run without spin.", "outcome": "Each dopant gives 1 free hole to the host's valence band, or 8.7×10²⁰ cm⁻³.", "undoped_gap_eV": 1.111, "gap_change_eV": -0.065, "conduction_edge": {"shift_eV": 0.063, "weight_kept_percent": 99, "on_the_dopant_percent": 1.0}, "valence_edge": {"shift_eV": 0.128, "weight_kept_percent": 94, "on_the_dopant_percent": 3.1}, "next_valleys": [{"band": "conduction", "at": "L", "from_the_edge_when_undoped_eV": 0.451, "change_eV": 0.012}], "free_holes": {"with_the_dopant": {"fermi_level_below_the_valence_edge_eV": 0.31, "fermi_level_below_the_conduction_edge_eV": 1.356, "optical_mass_in_electron_masses": 0.345, "unscreened_plasma_energy_eV": 1.86}, "undoped_in_a_uniform_background": {"gap_change_eV": 0.018, "fermi_level_below_the_valence_edge_eV": 0.32, "optical_mass_in_electron_masses": 0.338, "unscreened_plasma_energy_eV": 1.88}, "undoped_with_rigid_bands": {"fermi_level_below_the_valence_edge_eV": 0.321, "optical_mass_in_electron_masses": 0.337, "unscreened_plasma_energy_eV": 1.88, "states_at_the_fermi_level_per_eV_cm3": 4.4e+21}}, "band_at_the_fermi_surface": {"slope_over_the_undoped_band's": 0.98, "at_each_pair_of_k_points": [0.97, 0.98, 0.98, 0.98], "with_only_the_seven_nearest_put_down_to_the_array": 0.97, "with_the_array's_own_slowing": 0.93, "weight_kept_percent": 92, "on_the_dopant_percent": 3.6, "mostly_in_its_shell": "p", "on_the_replaced_atom_when_undoped_percent": 2.2}, "scattering_potential_for_holes_eV_ang3": 40.0}, "agreement": "The methods agree on the number of free carriers. At the undoped lattice the gap narrows in HSE06, r²SCAN, TASK and LAK. Against the rigid bands', the optical mass changes by no more than 8% in HSE06, r²SCAN, TASK and LAK."}, "run_times": ["PBEsol relaxation of a doped cell in VASP, 6 runs (64 atoms): 176 to 397 s each on 8 vCPUs (AMD EPYC, Intel Xeon).", "r²SCAN relaxation of a doped cell in VASP (64 atoms): 260 s on 16 vCPUs (Intel Xeon).", "r²SCAN relaxation of a doped cell in VASP (64 atoms): 1,154 s on 32 vCPUs (AMD EPYC).", "r²SCAN relaxation of a doped cell in VASP (54 atoms): 396 s on 8 vCPUs (AMD EPYC).", "r²SCAN bands of the doped cell in VASP (54 atoms): 685 s on 16 vCPUs (AMD EPYC).", "r²SCAN stress of the doped cell in VASP (54 atoms): 666 s on 16 vCPUs (AMD EPYC).", "r²SCAN stress of the undoped cell in VASP (54 atoms): 821 s on 16 vCPUs (AMD EPYC).", "r²SCAN bands of the undoped cell in VASP (54 atoms): 612 s on 16 vCPUs (AMD EPYC).", "r²SCAN bands of the undoped cell with carriers in a uniform background in VASP (54 atoms): 446 s on 16 vCPUs (AMD EPYC).", "TASK bands of the doped cell in VASP (54 atoms): 556 s on 16 vCPUs (AMD EPYC).", "TASK bands of the undoped cell in VASP (54 atoms): 549 s on 16 vCPUs (Intel Xeon).", "TASK bands of the undoped cell with carriers in a uniform background in VASP (54 atoms): 680 s on 16 vCPUs (AMD EPYC).", "LAK bands of the doped cell in VASP (54 atoms): 585 s on 16 vCPUs (AMD EPYC).", "LAK bands of the undoped cell in VASP (54 atoms): 820 s on 16 vCPUs (AMD EPYC).", "LAK bands of the undoped cell with carriers in a uniform background in VASP (54 atoms): 922 s on 16 vCPUs (AMD EPYC).", "HSE06 bands of the doped cell in VASP (54 atoms): 951 s on 32 vCPUs (AMD EPYC).", "HSE06 bands of the undoped cell in VASP (54 atoms): 1,446 s on 32 vCPUs (AMD EPYC).", "HSE06 bands of the undoped cell with carriers in a uniform background in VASP (54 atoms): 969 s on 32 vCPUs (Intel Xeon)."]}